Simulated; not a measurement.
{"formula": "BaSr2As2", "space_group": "P-3m1", "property": "lattice thermal conductivity", "of": {"temperature_K": 300}, "method": {"name": "the phonons' Boltzmann equation with three-phonon, four-phonon and isotope scattering, and wave-like tunnelling between branches, on forces from r²SCAN+rVV10", "program": "The DFT code, phono3py 4.13 and FourPhonon 1.3, with our own scripts for the force constants", "known_error": "In our test of r²SCAN near 300 K on 44 crystals that are bonded in three dimensions, it lay typically 13% above single crystals' measured values and 50% above polycrystals', and one in ten was off by a factor of 2."}, "notes": ["The crystal is taken as perfectly ordered, and any mixing of its elements on one kind of site, as in a solid solution, would usually lower the conductivity, and greatly if their masses differ widely.", "The conductivity is a mean over directions, for the perfect lattice as it is at 0 K, whether or not that survives to this temperature.", "The force constants were fitted to the forces in 114 randomly displaced supercells, with Born charges found by perturbation theory with r²SCAN.", "The strongest bonds set the cubic forces' share, which says little of a loosely held atom.", "The carriers' medians are weighted by the heat that each mode carries, and that of the free path needn't be the product of the other two. These medians follow whichever modes still carry the heat, so more scattering can raise them.", "Branches are counted from the lowest at each wavevector.", "The phonons' mesh has 2,475 wavevectors, and a listed mode's share of the heat is that of all its equivalent wavevectors together. The modes nearest Γ also stand for the longer waves that the mesh misses, so their shares, and those of the lowest frequencies, depend on the mesh.", "Tunnelling between branches is in the conductivity, and is left out of the shares of the heat and of the medians.", "The grains' walls are taken to scatter every phonon. The values by axis within one grain have the bulk crystal's tunnelling.", "Wavevectors q are in the reciprocal axes of the conventional cell.", "The remaining notes are on the crystal's structure and ground state.", "The gap in r²SCAN+rVV10 is typically 20 to 30% too narrow, by our tests."], "structure": {"cell": {"a": 5.116, "c": 7.905}, "sites": [["Ba", "1a", 0, 0, 0], ["Sr", "2d", "1/3", "2/3", 0.3496], ["As", "2d", "1/3", "2/3", 0.7591]], "relaxed_in": "r²SCAN+rVV10", "starting_structure": "a calculated one from the Alexandria database"}, "values": {"conductivity_W_per_m_K": 2.2, "conductivity_by_axis_W_per_m_K": {"a": 2.1, "b": 2.1, "c": 2.2}, "isotopically_pure_conductivity_W_per_m_K": 2.2, "conductivity_in_100_nm_grains_W_per_m_K": 1.6, "conductivity_by_axis_within_one_100_nm_grain_W_per_m_K": {"a": 1.6, "b": 1.6, "c": 1.7}, "frequency_below_which_heat_is_carried_in_100_nm_grains_cm-1": {"50%": 50, "90%": 136}, "percent_of_heat_by_the_lowest_three_branches_in_100_nm_grains": 63, "lattice_thermal_diffusivity_mm2_per_s": 1.9, "isochoric_heat_capacity_MJ_per_m3_K": 1.13, "heat_carriers": {"median_free_path_nm": 22, "median_speed_km_per_s": 2.2, "median_lifetime_ps": 9.3, "percent_of_heat_capacity_that_carries_half_the_heat": 1.6}, "frequency_below_which_heat_is_carried_cm-1": {"50%": 41, "90%": 108}, "percent_of_heat_by_frequency_cm-1": {"0 to 20": 22, "20 to 40": 27, "40 to 60": 23, "60 to 80": 10, "80 to 100": 7, "100 to 120": 2, "120 to 140": 2, "140 to 160": 3, "over 160": 4}, "percent_of_heat_by_branch": {"1": 21, "2": 30, "3": 22, "4": 7, "5": 4, "6": 2, "7 to 15": 14}, "modes_that_carry_the_most_heat": [{"branch": 2, "at": "q = (1/15, 0, 1/11)", "equivalent_wavevectors": 6, "frequency_cm-1": 15, "speed_km_per_s": 2.5, "lifetime_ps": 160, "percent_of_heat": 4.1}, {"branch": 3, "at": "q = (1/15, 0, 0)", "equivalent_wavevectors": 6, "frequency_cm-1": 19, "speed_km_per_s": 3.8, "lifetime_ps": 44, "percent_of_heat": 3.4}, {"branch": 1, "at": "q = (1/15, 0, 1/11)", "equivalent_wavevectors": 6, "frequency_cm-1": 11, "speed_km_per_s": 2.5, "lifetime_ps": 120, "percent_of_heat": 3.2}, {"branch": 3, "at": "q = (0, 1/15, 1/11)", "equivalent_wavevectors": 6, "frequency_cm-1": 26, "speed_km_per_s": 4.0, "lifetime_ps": 32, "percent_of_heat": 2.2}, {"branch": 2, "at": "q = (1/15, 0, 0)", "equivalent_wavevectors": 6, "frequency_cm-1": 12, "speed_km_per_s": 2.6, "lifetime_ps": 51, "percent_of_heat": 1.8}, {"branch": 2, "at": "q = (1/15, 1/15, 1/11)", "equivalent_wavevectors": 12, "frequency_cm-1": 20, "speed_km_per_s": 2.4, "lifetime_ps": 33, "percent_of_heat": 1.4}, {"branch": 1, "at": "q = (1/15, 0, 0)", "equivalent_wavevectors": 6, "frequency_cm-1": 10, "speed_km_per_s": 2.0, "lifetime_ps": 61, "percent_of_heat": 1.3}, {"branch": 2, "at": "q = (2/15, 1/15, 1/11)", "equivalent_wavevectors": 12, "frequency_cm-1": 32, "speed_km_per_s": 2.6, "lifetime_ps": 29, "percent_of_heat": 1.2}], "heat_capacity_weighted_anharmonic_linewidth_percent_of_frequency": 2.5, "cubic_forces_at_classical_thermal_displacements_percent_of_harmonic": 19, "four_phonon_percent_of_heat_carrying_phonons_scattering": 8, "tunnelling_percent_of_conductivity": 5}, "ground_state": {"method": "r²SCAN+rVV10", "program": "dft", "energy_above_hull_meV_per_atom": 2, "magnetic_order": "none"}, "notes_on_the_results": {"notes": ["The conductivity would be 9% higher without four-phonon scattering, and 1% lower in the relaxation-time approximation.", "Our own correction for the longest sound waves, which phono3py's mesh samples poorly, gives 8% of the conductivity.", "Tunnelling isn't calculated again for the mean values without four-phonon scattering, with one isotope of each element and in grains, but is held at 0.11 W/(m K).", "By the fitted force constants, the lowest optical mode at Γ is 71 cm⁻¹, moving the atoms mostly perpendicular to c, with 70% of its kinetic energy on Ba, 16% on Sr and 13% on As; and the lowest mode of the waves that double the cell, at L, is 39 cm⁻¹, with 47% of its kinetic energy on Sr, 28% on Ba and 25% on As. Under 40 cm⁻¹ the fit can be off by tens of cm⁻¹, and can hide a weak instability.", "A separate calculation of its harmonic spectrum, by frozen waves, found no imaginary mode at its own wavevectors."]}, "run_times": {"this_property": ["Drawing of randomly displaced supercells: 1 s on 4 vCPUs (Intel Xeon).", "r²SCAN+rVV10 single point, 52 runs (30 atoms): from 9 s (2×2×2 k-mesh) to 27 s (18 k-points) on 16 vCPUs (AMD EPYC), summing to 12 min.", "r²SCAN+rVV10 single point, 66 runs: from 15 s (20 atoms, 2×2×2 k-mesh) to 30 s (25 atoms, 8 k-points) on 4 vCPUs (AMD EPYC), summing to 24 min.", "r²SCAN DFPT permittivity and Born charges with their ground state (5 atoms, 108 k-points, further k-points of its own for the field's response): 32 s on 4 vCPUs (AMD EPYC).", "phono3py and FourPhonon, phonon Boltzmann transport with three-phonon scattering and randomly sampled four-phonon processes, after a fit of force constants to given forces (5 atoms, 2,475 three-phonon q-points): 2.7 min on 16 vCPUs (Intel Xeon).", "Together these used 5.6 vCPU-hours."]}}